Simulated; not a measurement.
{"formula": "Ti4Fe", "space_group": "I4/mmm", "property": "optical response and colour of a metal", "method": {"name": "r²SCAN", "program": "dft", "known_error": "In our tests on 21 metals, its reflectance near 633 nm missed the measured one by 4 percentage points in the median, but by 19 to 28 in copper, TiN and AuAl₂, and in an earlier test by 38 in VN."}, "notes": ["The spectrum is that of independent particles, without local fields or spin–orbit coupling. The free electrons' damping isn't calculated, but taken as 0.1 eV. The transitions between bands are smeared by 0.1 eV, and their lifetimes, which would smooth peaks and dips, are left out.", "A reflectance is a flat surface's at normal incidence, and the colour is that of its mirror reflection in daylight. They and ε are means over polarisations. The film is free-standing and has that mean ε, and the sunlight is AM1.5G. The sphere is far smaller than the wavelength, and a value for a range is a mean over photon energy.", "These are the figures of the magnetic order that is given, and can change much with that order. The plasma energy and colour can be far off if the moments are false.", "The lowest plasmon is taken as the first energy at which ε₁ rises through zero with an ε₂ under 2, or under 5 if that zero is sharp. The strongest peak of energy loss can lie far higher. Over 8 eV ε₁ often grazes zero, so the plasmon can be many eV wide, and another zero could have counted. Its energy hasn't been tested against measurement.", "The remaining notes are on the crystal's structure and ground state.", "Another structure of this formula, one from Alexandria in space group I4/m, lies 19 meV per atom below the crystal.", "r²SCAN puts the magnetic metals Cr, Fe and Co too low in energy beside many of their compounds, so one that has been made can seem unstable, most of all where that element is among its competing phases."], "caution": "The crystal's structure or ground state is in some doubt; see the notes after the results.", "values": {"unscreened_plasma_energy_of_free_electrons_eV": 3.38, "least_unscreened_plasma_energy_over_polarisations_eV": 2.33, "polarisation_of_plasmon_and_onset": "across c", "lowest_plasmon_eV": 9.37, "interband_onset_eV": null, "reflectance_percent": {"450 nm": 54, "550 nm": 55, "633 nm": 54, "650 nm": 53}, "permittivity_at_633_nm": {"ε1": 6.5, "ε2": 25}, "interband_ε2": {"0.5 eV": 83, "0.75 eV": 66, "1 eV": 34, "1.25 eV": 20, "1.5 eV": 23, "2 eV": 25, "3 eV": 20, "5 eV": 7.7}, "colour_CIELAB": {"L*": 79, "a*": -1, "b*": 0, "C*": 1}, "sunlight_absorbed_by_an_opaque_piece_percent": 42, "daylight_through_a_10_nm_film_percent": 18, "width_of_hyperbolic_range_eV": 0.0, "absorption_of_a_small_sphere_in_water_um2_per_um3": {"400 to 700 nm": 11, "700 to 1350 nm": 5.4}, "mean_interband_ε2_from_800_to_2500_nm": 42}, "structure": {"cell": {"a": 2.967, "c": 17.517}, "sites": [["Ti", "4e", 0, 0, 0.1921], ["Ti", "4e", 0, 0, 0.4168], ["Fe", "2a", 0, 0, 0]], "relaxed_in": "r²SCAN", "starting_structure": "a calculated one from the Alexandria database"}, "ground_state": {"method": "r²SCAN", "program": "dft", "energy_above_hull_meV_per_atom": 61, "magnetic_order": "antiferromagnetic", "kind_of_order_is_decided_in_this_method": false}, "notes_on_the_results": {"notes": ["The free electrons' plasma energy is 3.38 eV (3.8 across c and 2.3 along c). The plasmon is given for light polarised across c, where the crystal conducts best. That polarisation's ε₁ first rises through zero at 1.26 eV, but with an ε₂ of 18 that is too damped to count as a plasmon. The lowest zero that is sharp, or has little loss, is the plasmon at 9.37 eV.", "Up to 8 eV, the mean ε₂ of the transitions between bands has a local peak of 4.3 at 7.4 eV. For light polarised across c, the ε₂ of the transitions between bands is already over 1 at 0.3 eV, the lowest energy that is looked at, so no onset is given. A clear window, in which it stays under 1 just above the plasmon, is looked for only where the plasmon lies under 5 eV.", "The absorption of a small sphere of it in water has no strong, clear peak between 0.5 and 5 eV, but rises to 47 μm² per μm³ by 5 eV. The sphere's plasmon needs ε₁ near −3.5 and a small ε₂.", "From 0.31 eV to 0.79 eV, ε₁ is negative for one polarisation and positive for another, and that is the widest of several such stretches. But to count as hyperbolic it has to be larger in size than ε₂ in both, and no such range is 0.05 eV wide. Within that stretch it comes nearest at 0.46 eV, where ε is −48 + 102i across c and 26 + 88i along c.", "The remaining notes are on the crystal's structure and ground state.", "The magnetic order is undecided, since the lowest states are too close to rank with confidence. DFT often gives a metal weak moments that the real one lacks, so this one's may not be real."]}, "run_times": {"this_property": ["r²SCAN single point with independent-particle optics (10 atoms, 576 k-points, 164 bands, k·p interpolation between the k-points, spin-polarised): 3.1 min on 16 vCPUs (Intel Xeon)."]}}